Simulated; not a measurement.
{"formula": "NiRe2O8·4H2O", "space_group": "P-1", "property": "band gap and magnetic moments under pressure", "method": {"name": "r²SCAN+U+rVV10 (U = 2.4 eV on Ni), from cells of slightly less and more volume with the shape and atoms relaxed, at 0 K", "program": "dft", "known_error": "In our tests of r²SCAN on nine mostly stiff crystals without moments, the gap's dE/d ln V was on average 1.0 eV from the measured one and its dE/dP 7 meV per GPa, though a soft crystal's error per GPa can be many times that, and those tests say nothing of a magnet's slopes."}, "notes": ["Its molecules, chains or layers are only weakly bound to one another, so the modulus, and any slope per GPa, is rough.", "The slopes leave out spin–orbit coupling, which can change them.", "The remaining notes are on the crystal's structure and ground state.", "In our tests on oxides of divalent Mn or Ni, the gap in r²SCAN with a U was mostly too narrow, by up to 1.8 eV.", "r²SCAN+U+rVV10 can choose the wrong magnetic order, or give one to a crystal that really has none."], "caution": "The crystal's structure or ground state is in some doubt; see the notes after the results.", "structure": {"cell": {"a": 6.807, "b": 6.289, "c": 6.89, "alpha": 66.06, "beta": 70.04, "gamma": 72.07}, "sites": [["Ni", "1a", 0, 0, 0], ["Re", "2i", 0.4269, 0.6727, 0.7108], ["O", "2i", 0.0188, 0.3341, 0.7822], ["O", "2i", 0.1225, 0.0837, 0.1849], ["O", "2i", 0.2984, 0.8993, 0.8197], ["O", "2i", 0.3031, 0.3191, 0.3863], ["O", "2i", 0.3263, 0.7186, 0.496], ["O", "2i", 0.386, 0.4047, 0.9112], ["H", "2i", 0.1259, 0.3303, 0.6459], ["H", "2i", 0.104, 0.5457, 0.2598], ["H", "2i", 0.1951, -0.0433, 0.2915], ["H", "2i", 0.2198, 0.1928, 0.0925]], "relaxed_in": "r²SCAN+U+rVV10 (U = 2.4 eV on Ni)", "starting_structure": "a measured one from the Crystallography Open Database"}, "values": {"gap_slope_with_pressure_meV_per_GPa": -188, "gap_slope_with_log_volume_eV": 3.7, "least_direct_gap_slope_with_log_volume_eV": 3.48, "log_moment_slope_with_log_volume": -0.02, "hydrostatic_bulk_modulus_GPa": 19.7}, "ground_state": {"method": "r²SCAN+U+rVV10", "program": "dft", "energy_above_hull_meV_per_atom": 0, "band_gap_eV": 3.59, "band_gap_with_spin_orbit_eV": 3.56, "magnetic_order": "ferromagnetic", "kind_of_order_is_decided_in_this_method": false}, "notes_on_the_results": {"notes": ["With 2% less and more volume (steps of 0.02 in ln V), and the shape and atoms relaxed, in the same magnetic order, the pressure changes by +0.42 and −0.37 GPa, which is a bulk modulus of 19.7 GPa. Each 1% of volume changes a by 0.09%, b by 0.70% and c by 0.37%, and the angles too.", "The r²SCAN+U+rVV10 gap changes by −74 meV when squeezed and by +74 meV when stretched, so dE/d ln V is 3.70 eV and dE/dP is −188.3 meV per GPa.", "The least direct gap changes by −69 meV when squeezed and by +70 meV when stretched, so its dE/d ln V is 3.48 eV and its dE/dP is −176.9 meV per GPa.", "The integral of the spin density's size, which is 0.09 μB per atom, changes by +0.04% when squeezed and by −0.04% when stretched, so d ln m/d ln V is −0.02. The net moment doesn't change.", "The remaining notes are on the crystal's structure and ground state.", "Its volume ends 8% smaller and its cell's b ends 7% shorter than in the measured structure from which it began. The calculation leaves out thermal and zero-point expansion.", "The magnetic order is undecided, since the lowest states are too close to rank with confidence.", "The gap depends on the order: in r²SCAN+U+rVV10 and on the same k-points, another state, with opposed spins and no net moment, has a gap that is 0.10 eV wider."]}, "run_times": {"this_property": ["r²SCAN+U+rVV10 relaxation in a fixed cell, 11 runs (23 atoms, 150 k-points, spin-polarised): from 21 s (1 step) to 94 s (7 steps) on 16 vCPUs, summing to 9.6 min.", "r²SCAN+U+rVV10 single point with band energies, 3 runs (23 atoms, 150 k-points, spin-polarised): from 22 s (bands at 71 k-points) to 35 s (bands at 69 k-points) on 16 vCPUs, summing to 90 s.", "Together these used 3.0 vCPU-hours."]}}